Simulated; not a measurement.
{"material": "4 layers of WSe₂, stacked as AbA BcB AbA BcB", "series": ["4 layers of WSe₂: the stacking changes", "WSe₂ in alternating (ABA) stacking: the number of layers changes"], "method": "Plane-wave PAW DFT in VASP, with static nuclei and a dipole correction, for a free-standing stack. It's relaxed in r²SCAN+rVV10 at 380 eV and 12×12 k-points, and again in each of rev-vdW-DF2, optB86b-vdW and LDA, on that method's own lattice. The lattice is the lone layer's. HSE06-D3(BJ) gives single points on the r²SCAN+rVV10 structures, at 350 eV and 6×6 k-points. Levels are generalised Kohn–Sham ones, on the mesh and the lines of symmetry, or for HSE06 on its mesh and at the main method's edges and valleys. Spin–orbit coupling is left out unless it's named, and starts with spin were tried in r²SCAN+rVV10. Each layer's type of structure is assumed, and it may never have been made in that form. The stacking is chosen, and keeps its threefold symmetry. It needn't be the lowest. The FFT grids are set by hand, so that compared runs share them, and VASP warns wherever one is under its accurate size.", "definitions": "A stacking's letters are its planes' sites from the bottom, with capitals for the anions and a space between layers. Two layers are parallel if the sites run the same way from the first plane of each to its second. The binding energy is against the layers alone on the same lattice, per area of one interface, and a spacing is between the facing planes of atoms. The potential's step is the electrostatic potential in the vacuum above less that below, and so is positive where the dipole points up. An electron's vacuum level is that much higher below than above. The polarisation is the dipole per area, which is ε₀ times the step. The moved electrons are those that cross the middle of a gap as the layers are put together.", "known_errors": ["Against measurements, r²SCAN+rVV10's mean absolute error, as a share of their mean, is 16% for the steps of BN's and four dichalcogenides' parallel stacks of 2 to 6 layers (chiefly Wang et al., arXiv:2108.07659, and Cao et al., arXiv:2407.20303; 14 values, mostly too low; 18% in changes between like cases, with 13 of 16 the right way; mark met); 0.3% for hexagonal layers' lattice constants, against their bulk crystals' (11 values, mostly too high; 2.2% in changes between like cases, with 53 of 53 the right way; mark met); 1.6% for the distances between layers' middles, against their bulk crystals' (13 values, mostly too high; 3.4% in changes between like cases, with 67 of 67 the right way; mark met). The marks are our own, and were set beforehand.", "r²SCAN+rVV10's steps are 10% off measured ones in bilayers and 20% in thicker stacks, for BN and dichalcogenides. It puts MoS₂'s above those of WS₂, MoSe₂ and WSe₂, where the one study of all four puts it lowest.", "The LDA has no long-range dispersion. Its binding energies in an early sample of bilayers differ from r²SCAN+rVV10's by 34% (144 cases, mostly below, and 50% at worst).", "Band edges and gaps weren't checked against measurements. These methods' gaps, HSE06's included, are usually under a free layer's quasiparticle gap."], "layers": [{"layer": "WSe₂", "structure": "trigonal prismatic (H)", "r²SCAN+rVV10": {"own_lattice_constant_A": 3.303, "strain_percent": 0.0, "size_of_its_own_step_V": 0.0}}], "each_layer_against_the_one_below": ["parallel", "parallel", "parallel"], "lattice_constant_A": {"r²SCAN+rVV10": 3.303, "rev-vdW-DF2": 3.299, "optB86b-vdW": 3.297, "LDA": 3.252}, "binding_energy_meV_per_A2": {"r²SCAN+rVV10": 21.81, "LDA": 12.45}, "spacings_from_the_bottom_A": {"r²SCAN+rVV10": [3.281, 3.276, 3.281], "rev-vdW-DF2": [3.182, 3.183, 3.184], "optB86b-vdW": [3.198, 3.199, 3.2], "LDA": [3.079, 3.088, 3.082]}, "potential's_step_mV": {"r²SCAN+rVV10": -47.1, "rev-vdW-DF2": -53.5, "optB86b-vdW": -50.5, "LDA": -67.3, "HSE06-D3(BJ)": -44.2}, "methods_agree_on_its_sign": "yes", "polarisation_pC_per_m": {"r²SCAN+rVV10": -0.417, "rev-vdW-DF2": -0.474, "optB86b-vdW": -0.447, "LDA": -0.596, "HSE06-D3(BJ)": -0.391}, "rise_of_the_mean_potential_at_the_atoms_from_each_layer_to_the_next_mV": {"r²SCAN+rVV10": [-38.4, 45.9, -53.2], "rev-vdW-DF2": [-41.0, 50.3, -60.9], "rev-vdW-DF2 with spin–orbit coupling": [-40.5, 49.4, -59.9], "optB86b-vdW": [-39.1, 47.4, -57.1], "LDA": [-49.3, 60.7, -76.0], "HSE06": [-35.6, 43.3, -50.8]}, "electrons_moved_up_across_each_gap_1e12_per_cm2": {"r²SCAN+rVV10": [1.35, -1.46, 1.49]}, "gap_eV": {"r²SCAN+rVV10": 1.297, "rev-vdW-DF2": 1.1, "rev-vdW-DF2 with spin–orbit coupling": 0.945, "optB86b-vdW": 1.127, "LDA": 1.024, "HSE06": 1.693}, "valence_and_conduction_edges_against_the_vacuum_above_eV": {"r²SCAN+rVV10": [-5.109, -3.813], "rev-vdW-DF2": [-5.126, -4.026], "rev-vdW-DF2 with spin–orbit coupling": [-5.072, -4.127], "optB86b-vdW": [-5.09, -3.963], "LDA": [-5.113, -4.089], "HSE06": [-5.284, -3.591]}, "their_places": {"r²SCAN+rVV10": ["Γ, with 11%, 43%, 37% and 9% on the layers from the bottom", "0.53 of the way from Γ to K, with 15%, 30%, 41% and 14% on the layers from the bottom"], "rev-vdW-DF2 with spin–orbit coupling": ["Γ, with 11%, 44%, 36% and 9% on the layers from the bottom", "0.56 of the way from Γ to K, with 16%, 29%, 41% and 14% on the layers from the bottom"], "HSE06": ["Γ, with 10%, 43%, 37% and 10% on the layers from the bottom", "0.53 of the way from Γ to K, with 15%, 31%, 40% and 14% on the layers from the bottom"]}, "r²SCAN+rVV10_structure": {"cell_A": [[2.8606, -1.6516, 0.0], [2.8606, 1.6516, 0.0], [0.0, 0.0, 37.0]], "fractional_positions": {"Se": "0.0000 0.0000 0.1868; 0.0000 0.0000 0.2769; 0.3333 0.3333 0.3656; 0.3333 0.3333 0.4557; 0.0000 0.0000 0.5443; 0.0000 0.0000 0.6344; 0.3333 0.3333 0.7231; 0.3333 0.3333 0.8132", "W": "0.3333 0.3333 0.2318; 0.6667 0.6667 0.4107; 0.3333 0.3333 0.5893; 0.6667 0.6667 0.7682"}}, "run_times": ["r²SCAN+rVV10 relaxation in VASP, 3 runs (3 atoms): 64 to 145 s each on 8 vCPUs (AMD EPYC).", "r²SCAN+rVV10 relaxation in VASP (12 atoms): 420 s on 16 vCPUs (AMD EPYC).", "r²SCAN+rVV10 single point and bands in VASP (12 atoms): 219 s on 32 vCPUs (AMD EPYC).", "rev-vdW-DF2 relaxation in VASP, 3 runs (3 to 12 atoms): 63 to 492 s each on 8 vCPUs (AMD EPYC).", "rev-vdW-DF2 single point and bands in VASP (12 atoms): 157 s on 16 vCPUs (Intel Xeon).", "rev-vdW-DF2 single point and bands with spin–orbit coupling in VASP (12 atoms): 521 s on 32 vCPUs (AMD EPYC).", "optB86b-vdW relaxation in VASP, 3 runs (3 to 12 atoms): 81 to 535 s each on 8 vCPUs (AMD EPYC, Intel Xeon).", "optB86b-vdW single point and bands in VASP (12 atoms): 181 s on 16 vCPUs (AMD EPYC).", "LDA relaxation in VASP, 3 runs (3 to 12 atoms): 29 to 517 s each on 8 vCPUs (AMD EPYC).", "LDA single point and bands in VASP (12 atoms): 142 s on 16 vCPUs (AMD EPYC).", "r²SCAN+rVV10 single points with spin in VASP (12 atoms): 699 s on 16 vCPUs (AMD EPYC).", "r²SCAN+rVV10 single points of the layers, together and alone, in VASP (12 atoms): 353 s on 16 vCPUs (AMD EPYC).", "HSE06-D3(BJ) single point in VASP (12 atoms): 1,396 s on 32 vCPUs (AMD EPYC)."]}